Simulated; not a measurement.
{"formula": "Ba2ZrTiO6", "space_group": "Fm-3m", "property": "point defect", "of": {"defect": "F on O's site"}, "method": {"name": "HSE06 supercell at one k-point, with the atoms held where r²SCAN left them after a search in PBEsol, and corrected for its size", "program": "VASP 6.6.1, with our DFT code for the band gap and the permittivities, and pydefect 0.10.1 for the correction", "known_error": "Twenty donors' levels were 0.13 eV from measured ones on average, but the eight deeper than 0.1 eV were 0.3 off and the worst 1.2."}, "notes": ["Charges from +1 to −1 were calculated, in a supercell of 60 atoms whose images lie 10.0 Å apart. There, at one mean-value k-point, away from Γ, VASP relaxed seven defect structures with PBEsol, and then, with r²SCAN, the best at each charge that the defect held. A relaxation stops, often at its first step in the second functional, once it is predicted to gain under 4 meV more in the first or 8 meV in the second, and that gain is counted. One that runs out of steps may have up to 50 meV left. The size correction (after Kumagai and Oba) uses a static permittivity of 130.", "Only the nearest neighbours are listed, so longer bonds may be left out.", "In such a compound of Ti, HSE06's gap may be too wide as well as too narrow, and the levels' depths err with it.", "The remaining notes are on the crystal's structure and ground state.", "The gap in r²SCAN is typically 20 to 30% too narrow, by our tests."], "caution": "Some of these results are doubtful; see the notes after them.", "values": {"host_band_gap_eV": 3.87, "stable_charges": [1, 0], "further_charges_may_be_stable": true, "transition_levels": [{"charges": "+1/0", "above_valence_band_eV": 3.71, "below_conduction_band_eV": 0.16}]}, "structure": {"cell": {"a": 8.191}, "sites": [["Ba", "8c", 0.25, 0.25, 0.25], ["Zr", "4a", 0, 0, 0], ["Ti", "4b", 0.5, 0.5, 0.5], ["O", "24e", 0.2573, 0, 0]], "relaxed_in": "r²SCAN", "starting_structure": "a calculated one from the Open Quantum Materials Database"}, "ground_state": {"method": "r²SCAN", "program": "our DFT code", "energy_above_hull_meV_per_atom": 1, "magnetic_order": "none"}, "notes_on_the_results": {"notes": ["VASP then ran HSE06 on two of the defect's structures and on the perfect cell, with the atoms held. Those are the states that were stable in r²SCAN or might become so, and the hybrid hasn't tested any other charge. The valence-band top is the perfect cell's highest level, moved by r²SCAN's step from its k-point to the true top, and the gap of 3.9 eV is HSE06's by our DFT code.", "As the Fermi level rises through the gap, the defect's charge goes from +1 to 0. (+1/0) lies 3.71 eV above the valence-band top and 0.16 eV below the conduction-band bottom. No negative state was found to be stable in the gap (but no starting structure put a second electron into the first one's distortion).", "Counting from the valence-band top, the study from r²SCAN's energies, in the same gap, has (+1/0) at 3.66 eV. That study's energy at a charge of 0 isn't plain r²SCAN's, whose self-interaction tends to spread a carrier. The trapped electron's energy is taken from its orbital, as calculated in the same structure without that carrier.", "At a charge of +1, it has 1 Ti at 2.19 Å, 1 Zr at 2.21 Å and 4 Ba at 2.92 Å, where O had 1 Ti at 1.99 Å, 1 Zr at 2.11 Å and 4 Ba at 2.90 Å. At a charge of 0, with one unpaired electron and 86% of the atoms' spin on one Ti, it has 1 Ti at 2.14 Å, 1 Zr at 2.20 Å and 4 Ba at 2.91 Å, where O had 1 Ti at 1.99 Å, 1 Zr at 2.11 Å and 4 Ba at 2.90 Å.", "At a charge of −1 the extra electrons spread widely from each of the search's usual starting structures that settled in PBEsol, whose conduction band lies too low. So three distorted starting structures were relaxed again at a k-point where that band lies 0.11 eV higher. None gave a settled structure with those electrons localised in the gap. A DX centre isn't ruled out."]}, "run_times": {"this_property": ["Our DFT code, r²SCAN single point (10 atoms, 4×4×4 k-mesh): 6 s on 4 vCPUs (AMD EPYC).", "Our DFT code, HSE06 single point (10 atoms, 4×4×4 k-mesh): 10 s on 16 vCPUs (AMD EPYC).", "Our DFT code, r²SCAN single point with band energies (10 atoms, 5×5×5 k-mesh, bands at 4 k-points): 5 s on 4 vCPUs (AMD EPYC).", "Our DFT code, r²SCAN DFPT Γ-point phonons, permittivity and Born charges with their ground state (10 atoms, 5×5×5 k-mesh, further k-points of its own for the field's response): 14 s on 16 vCPUs (AMD EPYC).", "pydefect, finite-size charge corrections, 13 runs: 2 to 3 s each on 4 vCPUs, summing to 31 s.", "Its runs, timed or not, include those on the perfect crystal, and the semilocal search for the defect's structures."]}}